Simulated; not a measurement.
{"formula": "Sr2Zn4In3Sn", "space_group": "P-4m2", "property": "relaxed structure and formation energy", "method": {"name": "r²SCAN", "program": "dft", "known_error": "On alloys and other crystals with few anions or none in our tests, it missed measured formation enthalpies by 0.05 eV per atom and volumes by 1.5% on average. Its competing phases and elements may have used any of our builds. Put on one zero, their energies agreed within 0.13 meV per atom in nine of ten, but about one magnetic run in fifty ended in another state."}, "notes": ["A learned potential took the relaxation's first steps, and DFT finished it. No distortion of lower symmetry was looked for, except any that an order of spins or orbitals brings, so the crystal may be unstable against one.", "The values with spin–orbit coupling rest on a further run, with no atom moved. All the others leave it out.", "The hull is built from a list of measured and predicted phases of these elements, in the same method. Most of those were relaxed by a learned potential and then loosely by DFT, which in a few left the potential's cell as it was.", "The states at the Fermi level are averaged over about 0.1 eV.", "A label such as Zn1 counts that element's sites, in the structure's order.", "Our list of phases has no other structure of this formula, so none was compared.", "r²SCAN puts grey tin, the reference for Sn, about 0.1 eV per atom too far below white tin, the metal (against the real difference in Mehl et al., arXiv:2010.07168). So a metal's formation energy can be about 0.1 eV too high for each Sn atom, as our fit to measured intermetallics also finds, with a wide scatter. That changes its energy above the hull only where elemental Sn is a competing phase."], "values": {"formation_energy_eV_per_atom": -0.364, "energy_above_hull_meV_per_atom": 56, "cohesive_energy_eV_per_atom": 2.36, "band_gap_eV": 0.0, "states_at_fermi_level_per_eV_per_atom": 0.34, "unenhanced_sommerfeld_coefficient_mJ_per_K2_per_mol_of_atoms": 0.81, "density_g_per_cm3": 6.22, "volume_Å3_per_atom": 24.03, "magnetic_order": "none", "formation_energy_with_spin_orbit_eV_per_atom": -0.367, "band_gap_with_spin_orbit_eV": 0.0, "states_at_fermi_level_with_spin_orbit_per_eV_per_atom": 0.34, "dimensions_of_bonding": 3, "is_polar": false, "nearest_neighbours_Å": {"Zn–In": 2.64, "Zn–Sn": 2.8, "Sr–Zn": 3.49}, "neighbours": {"Sr": "8 Zn (4 at 3.49 and 4 at 3.62 Å), 6 In (4 at 3.50 and 2 at 3.72 Å) and 2 Sn at 3.72 Å", "Zn1 and Zn2": "4 In at 2.73 Å, 4 Zn at 3.23 Å and 4 Sr at 3.62 Å [distorted cuboctahedron]", "Zn3": "3 In (1 at 2.64 and 2 at 2.80 Å), 2 Sn at 2.80 Å and 4 Sr at 3.49 Å", "In1": "4 Zn at 2.80 Å, 4 Sn at 3.23 Å and 4 Sr at 3.72 Å [distorted cuboctahedron]", "In2": "5 Zn (1 at 2.64 and 4 at 2.73 Å) and 4 Sr at 3.50 Å", "Sn": "4 Zn at 2.80 Å, 4 In at 3.23 Å and 4 Sr at 3.72 Å [distorted cuboctahedron]"}, "lowest_mixture_of_other_formulas": [{"formula": "Sr4Zn51", "space_group": "R-3", "share_of_atoms": 0.373, "formation_energy_eV_per_atom": -0.219, "structure_is_from": "the Materials Project"}, {"formula": "SrInSn", "space_group": "P6_3/mmc", "share_of_atoms": 0.3, "formation_energy_eV_per_atom": -0.633, "structure_is_by_analogy": true}, {"formula": "SrZnIn3", "space_group": "I4mm", "share_of_atoms": 0.271, "formation_energy_eV_per_atom": -0.421, "structure_is_from": "the Materials Project"}, {"formula": "SrIn2", "space_group": "P6_3/mmc", "share_of_atoms": 0.056, "formation_energy_eV_per_atom": -0.621, "structure_is_from": "the Materials Project"}], "energy_above_that_mixture_meV_per_atom": 56}, "structure": {"cell": {"a": 4.575, "c": 11.481}, "sites": [["Sr", "2g", 0, 0.5, 0.2449], ["Zn", "1a", 0, 0, 0], ["Zn", "1b", 0.5, 0.5, 0], ["Zn", "2g", 0, 0.5, 0.6409], ["In", "1c", 0.5, 0.5, 0.5], ["In", "2g", 0, 0.5, 0.8706], ["Sn", "1d", 0, 0, 0.5]], "relaxed_in": "r²SCAN", "before_relaxation": {"source": "a calculated one from the Alexandria database", "space_group": "P-4m2", "cell": {"a": 4.637, "c": 11.533}, "sites": [["Sr", "2g", 0, 0.5, 0.2451], ["Zn", "1a", 0, 0, 0], ["Zn", "1b", 0.5, 0.5, 0], ["Zn", "2g", 0, 0.5, 0.6406], ["In", "1c", 0.5, 0.5, 0.5], ["In", "2g", 0, 0.5, 0.8705], ["Sn", "1d", 0, 0, 0.5]]}}, "notes_on_the_results": {"notes": ["The formation energy is relative to fcc Sr (ferromagnetic in r²SCAN, unlike the real metal; the moments lower that metal by about 8 meV per Sr atom), hcp Zn, tetragonal In and grey Sn.", "No lower state came from starting with parallel spins."]}, "run_times": {"relaxation_and_ground_state": ["The learned potential PET-MAD, first guess at the structure, which DFT may not use (10 atoms): 13 s on 4 vCPUs (AMD EPYC).", "r²SCAN single point, 5 runs (10 atoms): from 12 s (128 k-points, light settings) to 22 s (384 k-points) on 4 vCPUs (AMD EPYC), summing to 84 s.", "r²SCAN relaxation, 2 runs (10 atoms): 10 s (192 k-points, 5 steps) and 15 s (384 k-points, 4 steps) on 16 vCPUs (AMD EPYC).", "r²SCAN single point with band energies (10 atoms, 196 k-points, bands at 101 k-points): 14 s on 16 vCPUs (AMD EPYC).", "r²SCAN single point with density of states (10 atoms, 147 k-points, 1,176-point k-mesh for the density of states): 11 s on 16 vCPUs (AMD EPYC).", "r²SCAN+SOC single point with density of states (10 atoms, 147 k-points, 1,176-point k-mesh for the density of states): 41 s on 16 vCPUs (AMD EPYC).", "Together these used 31 vCPU-minutes."]}}